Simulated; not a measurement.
{"series": "SiH4* → SiH3* + H* on Ru(0001)", "what_changes": "the layer that covers the face", "about": "These values are gathered from the members' own records, and the series may have further members that aren't given here. A pair of members is compared in the methods that have both. The methods disagree on it if two put it in opposite orders, each by more than any stated margin, and it's otherwise too close to tell if one is within that margin. Signs are counted likewise. A percentage is null where the mean size is within the margin. Agreement between methods doesn't show that they're right.", "quantities": [{"quantity": "the top above the free molecule, in eV", "methods_and_checks": ["Plane-wave PAW DFT. rev-vdW-DF2 made the structures and vibrations, from starts that learned potentials proposed, and r²SCAN+rVV10, optB88-vdW and RPBE are single points on those structures. optB88-vdW is close kin to rev-vdW-DF2, so their agreement shows little. RPBE has no dispersion, so it binds large fragments too weakly, to the slab and to each other. A star marks what is adsorbed. Energies are electronic, with no zero-point energy unless they say so. PET-MAD ran with D3 dispersion. A covered cell keeps its whole layer, and no barrier to getting through that is counted. Against 15 barriers of small molecules on Ru, Rh, Ir and NiAl, derived from measurements (three are those of functionals that match molecular beams, one of them RPBE), the mean absolute error was 0.41 eV (46% of the mean size) in rev-vdW-DF2, 0.50 (55%) in r²SCAN+rVV10, 0.35 (39%) in optB88-vdW and 0.16 (18%) in RPBE. On average rev-vdW-DF2 put the 7 from the gas 0.56 eV (77%) too low, the 5 splittings on the surface 0.29 eV (31%) too low and the 3 recombinations 0.28 eV (22%) too high. In rev-vdW-DF2, 29 differences between them of over 0.2 eV (0.87 on average) were 58% off, and 86% had the right sign. So rev-vdW-DF2 missed our pass mark (0.2 eV and 25%, with differences under 50% off and 85% right in sign). RPBE met it. Trends between faces are barely tested. No measured case had a halogen, a precursor or a large ligand, or was on Mo or a silicide. That check is of clean faces. Among spectators only two values were checked, water's binding among O on Ru and CO's barrier to burning among O on Rh (with 0.44 of a layer, against the measured 0.5), and the mean absolute error was 0.18 eV (20% of the mean size) in rev-vdW-DF2, 0.33 (37%) in r²SCAN+rVV10, 0.18 (21%) in optB88-vdW and 0.27 (30%) in RPBE. These are too few for a pass."], "members": [{"member": "hfac*, 2 in the cell, or 1.3 a nm² (hfac is hexafluoroacetylacetonate, C5HO2F6)", "note": "On the lowest proposed path DFT found no saddle, and its start relaxed straight to the products.", "r²SCAN+rVV10": -3.41, "optB88-vdW": -2.72, "RPBE": -2.2}, {"member": "acac*, 3 in the cell, or 1.9 a nm² (acac is acetylacetonate, C5H7O2)", "note": "Its own record lists doubts.", "r²SCAN+rVV10": -2.99, "optB88-vdW": -2.32, "RPBE": -1.52}, {"member": "acac*, 4 in the cell, or 2.5 a nm² (acac is acetylacetonate, C5H7O2)", "rev-vdW-DF2": -2.17, "r²SCAN+rVV10": -2.71, "optB88-vdW": -2.14, "RPBE": -1.54}, {"member": "Me-amd*, 5 in the cell, or 3.1 a nm² (Me-amd is N,N'-dimethylacetamidinate, C4H9N2)", "note": "Its own record lists doubts.", "rev-vdW-DF2": -1.89, "r²SCAN+rVV10": -2.29, "optB88-vdW": -1.54, "RPBE": -0.28}, {"member": "Cl*, 7 in the cell, or 6.9 a nm²", "note": "Its own record lists doubts.", "rev-vdW-DF2": -0.92, "r²SCAN+rVV10": -1.17, "optB88-vdW": -0.68, "RPBE": 0.16}, {"member": "O*, 8 in the cell, or 7.9 a nm²", "note": "Its own record lists doubts.", "rev-vdW-DF2": -1.84, "r²SCAN+rVV10": -2.26, "optB88-vdW": -1.55, "RPBE": -1.0}, {"member": "F*, 12 in the cell, or 11.8 a nm²", "note": "Its own record lists doubts. ", "r²SCAN+rVV10": -0.49, "optB88-vdW": 0.06, "RPBE": 1.22}, {"member": "O*, 12 in the cell, or 11.8 a nm²", "note": "Its own record lists doubts.", "rev-vdW-DF2": -0.35, "r²SCAN+rVV10": -0.55, "optB88-vdW": -0.3, "RPBE": 0.4}, {"member": "Si*, 12 in the cell, or 11.8 a nm²", "note": "Its own record lists doubts. ", "rev-vdW-DF2": 0.02, "r²SCAN+rVV10": -0.1, "optB88-vdW": 0.03, "RPBE": 0.42}]}]}